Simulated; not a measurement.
{"formula": "BaScO3", "space_group": "Pm-3m", "property": "surface energy and work function", "of": {"face": "(2 1 1)", "terminations": ["2 O, with BaScO at 0.85 Å beneath it as cut", "BaScO, with 2 O at 0.85 Å beneath it as cut"]}, "method": {"name": "r²SCAN on a slab", "program": "dft", "known_error": "In our r²SCAN tests on four faces of Fe and Ni, work functions were 0.25 to 1.0 eV too low, and Fe's mean surface energy matched measurement; other magnets' are untested."}, "notes": ["The slab was started in the crystal's magnetic order, and no other was tried at the face.", "The surface stress is rough: in our test on one face of a metal, it went from 0.8 to 1.9 N/m with the mesh and the thickness.", "The moments are sizes, for each element's outermost atoms, however deep those lie. Each is within a sphere whose radius is about 0.4 of its atom's shortest bond, so a change in that bond at the face changes the value by that alone.", "The cut breaks 23.4 Ba–O (2.95 Å) and 9.4 Sc–O (2.09 Å) bonds per nm², for the two new faces together.", "The slab's two sides differ, so its energy and stress are their means, and any pair of numbers is in the order of the terminations.", "The slab is bare and stoichiometric. A learned potential (PET-OMat) chose its cut and starting positions, from which r²SCAN relaxed it, with its middle held. A reconstruction may have been missed, and no other thickness was tried.", "The remaining notes are on the crystal's structure and ground state.", "r²SCAN can give a metal moments that are too large, or that the real one lacks, and can choose the wrong order."], "caution": "Some of these results are doubtful; see the notes after them.", "values": {"mean_surface_energy_J_per_m2": 0.8, "work_function_eV": [5.88, 2.79], "mean_tensile_surface_stress_averaged_over_directions_N_per_m": -0.3, "outer_atoms_move_out_from_slab_middle_A": [{"O": {"least": 0.64, "greatest": 1.14}}, {"Ba": -0.32, "O": -0.2, "Sc": -0.21}], "moment_within_spheres_of_topmost_atoms_μB": [{"O": 0.36}, {"O": 0.68}], "their_moment_within_spheres_in_the_crystal_μB": [{"O": 0.34}, {"O": 0.34}]}, "structure": {"cell": {"a": 4.177}, "sites": [["Ba", "1a", 0, 0, 0], ["Sc", "1b", 0.5, 0.5, 0.5], ["O", "3c", 0, 0.5, 0.5]], "relaxed_in": "r²SCAN", "starting_structure": "a calculated one from the Materials Project", "slab": {"atoms": 30, "thickness_A": 10.2, "surface_cell": {"a": 5.91, "b": 7.24, "gamma": 90.0}}}, "ground_state": {"method": "r²SCAN", "program": "dft", "energy_above_hull_meV_per_atom": 101, "magnetic_order": "ferromagnetic"}, "notes_on_the_results": {"notes": ["Relaxing forms new O–O bonds of 1.31 Å.", "It moves O atoms by up to 2.1 Å, so the values are of a face that has rearranged, and may no longer end as it was cut.", "The remaining notes are on the crystal's structure and ground state.", "The crystal's carriers and moments are those of holes in its anions' p bands. A functional without exact exchange spreads such holes too far, and so can a hybrid on the same symmetric structure. A real crystal would probably trap them, on single anions or in bonds between two, and not be a magnetic metal."]}, "run_times": {"this_property": ["The learned potential PET-OMat, first guess at the structure, which DFT may not use (5 atoms): 7 s on 4 vCPUs (Intel Xeon).", "The learned potential PET-OMat, screening and relaxations of candidate slabs, 3 runs (at most 96 atoms): from 27 s (1 face) to 2.6 min (7 faces) on 16 vCPUs, summing to 4.0 min.", "r²SCAN relaxation in a fixed cell, 2 runs (spin-polarised, cell with vacuum): 21 s (15 atoms, 81 k-points, 5 steps) and 2.1 min (30 atoms, 35 k-points, 7 steps) on 16 vCPUs (AMD EPYC).", "r²SCAN single point, 2 runs (spin-polarised, cell with vacuum): 22 s (15 atoms, 169 k-points) and 2.6 min (30 atoms, 80 k-points) on 16 vCPUs (AMD EPYC).", "r²SCAN single point, 3 runs (5 atoms, spin-polarised): from 26 s (2,704 k-points) to 2.3 min (3,040 k-points) on 4 vCPUs (Intel Xeon 6975P-C), summing to 4.1 min.", "r²SCAN single point (20 atoms, 130 k-points, spin-polarised, cell with vacuum): 2.2 min on 16 vCPUs (Intel Xeon).", "r²SCAN relaxation in a fixed cell (20 atoms, 63 k-points, spin-polarised, cell with vacuum, 6 steps): 4.8 min on 4 vCPUs (Intel Xeon Platinum 8259CL).", "Together these used 3.7 vCPU-hours.", "These runs were for 3 cuts of its faces together."]}}